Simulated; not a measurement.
{"material": "amorphous SiO₂/largely crystalline HfO₂ with an oxide layer of 75% Sn and 25% C", "family": "dipole layers between amorphous silica and largely crystalline hafnia", "design": {"dopant": "C", "codopant": "Sn", "share": 75}, "added_cations_1e14_per_cm2": {"C": 1.81, "Sn": 5.44}, "method": "Learned potentials made this structure. NEP89 quenched the two films, and PET-MAD relaxed them, and then, with every mass set to 25 u, melted the middle of the stack at 5000 K, held it at 3200 K for 4.5 ps, cooled it to 1400 K in 9 ps and then to 100 K, and relaxed it. r²SCAN at 500 eV (PAW, Γ point, dipole correction) then relaxed it for up to 12 steps, towards 0.12 eV/Å. Atoms tagged 0 stayed where the potentials put them, and those tagged 2 moved as one body. The undoped stacks' and crystalline oxides' values were calculated beforehand in the DFT code, with the same PAW files. A threshold shift is the vacuum step of a blank, which is the same stack with a layer of HfO₂, less this stack's. In trials with C alone, no chain of bonds joined the silica to the hafnia in 12 of 16 cells. The shift of such a cell is that of two separate faces with the oxide between them, and not of a bonded gate stack. About half of the carbon was free CO₂.", "check_against_measurements": "This method missed its check: for six elements, differences between mean shifts were 0.32 V off, where 0.25 was allowed and predicting no change gives 0.44. That supports a large change's direction, and not its size. The other quantities are unchecked. No measured shift was compared for C. No measured shift was compared for Sn.", "limits": "There is no silicon channel, gate metal or fixed charge, and the layer was put at the interface by hand. The potentials have no explicit long-range electrostatics. PET-MAD's energies favour large dipoles more than r²SCAN's do, so it probably exaggerates differences between layers. The slab's free faces can set its gap. The melt's height is fixed by an assumed volume for each oxide, which the added thickness mostly repeats.", "note": "This is one small glass. Its step scatters from glass to glass by 0.6 to 1.2 V, depending on the layer, so only the mean of many is a prediction. A state's shares are as the DFT code divides it among the atoms, and another division would give other shares.", "zero_of_the_shifts": "The blank only adds HfO₂ to HfO₂, which should shift nothing, yet its vacuum step lies 0.26 ± 0.05 V from that of the stack with no layer, for an unknown cause. So the zero of these shifts is unsure by about that much, and those from the blank were mostly more negative than the measured ones. This layer's mean shift is negative from the blank and positive from the stack with no layer, so the calculation doesn't show which way it moves a threshold.", "threshold_shift_of_all_cells_V": {"mean": -0.036, "standard_error": 0.083, "cells": 109, "mean_from_the_stack_with_no_layer": 0.243}, "r2SCAN": {"vacuum_step_hafnia_less_silica_eV": -2.468, "slab_gap_eV": 2.851, "highest_filled_state_shares": {"O": 0.96, "Si": 0.03, "Hf": 0.0, "C": 0.0, "Sn": 0.01}, "lowest_empty_state_shares": {"O": 0.6, "Si": 0.02, "Hf": 0.05, "C": 0.01, "Sn": 0.32}, "threshold_shift_V": 0.824, "largest_force_left_eV_per_angstrom": 1.028, "dopants": {"C": {"effective_coordination_number": 1.99, "oxygen_bond_angstrom": 1.167, "share_of_its_oxygens_on_Si": 0.0, "share_of_its_oxygens_on_Hf": 0.0}, "Sn": {"effective_coordination_number": 5.45, "oxygen_bond_angstrom": 2.051, "share_of_its_oxygens_on_Si": 0.38, "share_of_its_oxygens_on_Hf": 0.38}}, "Si_O_Si_bridges": 44, "oxygens_on_one_Si": 8, "O_O_bonds": 0}, "structure_from_the_learned_potentials": {"cell_angstrom": [10.5, 10.5, 30.0], "elements": "O O O O O O Si Si Si O O O Si O Si Si Si Si O O O O O Si O O O Si O O Si O O O Si O O O Si O O Si O O O O O Si Si O Si O O O O O Si O O Si O Si O Si Si Si O O Si O O O O Hf Hf O Hf Hf O O Hf O O O Hf O O O O O O O Hf O Hf O O O O O Hf Hf O O O Hf Hf Hf O Hf O Hf O O O Hf O Hf O O O O O Hf O O O O O Hf O O Hf O Hf O O O Hf O O Hf Hf O O O O O O O O O O C O O C Sn O O Sn Sn O O Sn O Sn Sn", "tags": "110011000000110100011000011101011011011011000001000010111000010101010111122221121222212121222121212221222112111121121212212111122212111111112212111111111111111111111111", "positions_angstrom": [[10.114, 5.261, 12.791], [3.591, 5.21, 10.918], [2.245, 6.961, 6.199], [9.739, 0.756, 5.412], [9.748, 1.615, 9.894], [7.678, 10.272, 9.705], [4.377, 3.445, 6.98], [8.325, 4.834, 6.761], [2.793, 5.748, 7.128], [3.972, 4.904, 6.348], [1.731, 2.239, 9.051], [9.006, 8.667, 5.74], [4.254, 10.488, 12.045], [2.818, 10.373, 11.308], [6.05, 4.673, 8.989], [8.482, 0.837, 10.636], [5.438, 9.182, 6.817], [8.047, 7.608, 6.537], [8.058, 1.578, 7.183], [1.066, 1.986, 11.739], [4.204, 7.738, 10.711], [2.16, 9.079, 7.95], [0.265, 2.458, 6.989], [9.608, 6.411, 8.772], [4.755, 3.789, 8.541], [6.566, 4.094, 10.381], [4.157, 6.453, 13.088], [1.553, 9.378, 11.582], [3.973, 8.956, 6.142], [8.97, 3.715, 11.097], [6.451, 1.424, 7.061], [7.349, 1.844, 11.278], [3.715, 2.836, 15.159], [10.213, 9.863, 7.62], [10.034, 4.904, 11.224], [0.707, 4.137, 10.39], [1.187, 9.284, 5.542], [5.643, 6.166, 9.386], [4.842, 2.501, 13.965], [9.506, 5.06, 7.874], [9.507, 6.172, 10.358], [3.697, 4.962, 12.543], [5.422, 9.258, 8.46], [1.712, 4.614, 7.599], [3.032, 2.526, 6.867], [6.487, 8.022, 6.41], [5.645, 2.652, 6.349], [4.121, 6.383, 9.853], [9.346, 2.083, 6.323], [3.34, 6.514, 8.44], [2.411, 8.58, 6.414], [6.914, 4.845, 7.608], [4.392, 9.102, 12.926], [8.411, 7.38, 8.146], [0.704, 9.364, 10.172], [9.019, 0.069, 11.944], [0.64, 2.476, 10.261], [0.404, 7.352, 8.543], [8.251, 6.157, 5.824], [1.647, 2.975, 7.622], [6.047, 0.08, 6.257], [3.722, 7.782, 12.26], [5.942, 1.275, 8.594], [7.462, 3.43, 11.524], [10.173, 9.781, 5.999], [6.063, 10.396, 9.443], [8.738, 3.546, 5.839], [5.335, 0.009, 10.862], [0.667, 8.96, 8.564], [7.395, 4.018, 13.034], [2.106, 7.916, 12.071], [4.39, 1.228, 13.065], [5.313, 1.621, 20.495], [2.038, 4.46, 23.055], [9.035, 4.454, 23.061], [0.286, 0.319, 22.764], [0.291, 7.044, 24.156], [7.298, 8.043, 20.385], [7.352, 6.549, 18.822], [7.289, 5.569, 22.776], [9.005, 0.235, 19.211], [7.289, 0.32, 22.77], [5.54, 5.9, 24.588], [0.27, 3.04, 22.572], [3.787, 1.791, 24.156], [9.058, 6.923, 20.687], [2.036, 0.651, 24.573], [7.901, 6.398, 14.759], [5.535, 3.088, 24.541], [2.588, 4.563, 17.004], [2.046, 8.344, 24.52], [3.805, 8.293, 22.568], [0.282, 1.792, 24.155], [2.7, 7.512, 15.923], [3.796, 7.046, 24.156], [4.759, 3.794, 12.952], [9.042, 8.341, 24.533], [7.41, 4.056, 19.04], [2.042, 5.904, 24.579], [2.029, 3.09, 24.522], [5.541, 9.705, 23.052], [0.338, 7.957, 20.417], [9.038, 0.646, 24.581], [3.79, 0.32, 22.762], [5.546, 8.342, 24.531], [7.225, 2.739, 20.518], [5.584, 0.141, 19.075], [5.541, 4.455, 23.064], [1.934, 1.578, 20.842], [3.631, 2.724, 20.528], [1.892, 4.195, 20.685], [5.657, 5.328, 19.172], [5.532, 0.645, 24.579], [9.055, 1.65, 20.725], [2.143, 6.917, 20.556], [7.285, 1.792, 24.163], [5.58, 9.414, 20.866], [9.037, 9.705, 23.054], [10.31, 3.853, 18.587], [9.044, 5.898, 24.585], [3.795, 3.041, 22.575], [2.018, 9.394, 20.941], [3.793, 5.568, 22.771], [1.92, 0.147, 19.351], [7.248, 9.386, 18.837], [5.603, 4.177, 20.916], [8.68, 1.421, 17.094], [9.028, 3.089, 24.539], [7.283, 3.038, 22.578], [2.039, 9.71, 23.048], [8.997, 9.457, 20.85], [0.287, 5.566, 22.77], [3.877, 8.034, 20.395], [3.735, 9.557, 18.99], [0.224, 2.78, 20.408], [9.129, 4.209, 20.937], [0.272, 1.341, 18.867], [3.875, 4.096, 19.09], [2.219, 5.497, 19.012], [3.915, 6.603, 18.785], [0.285, 8.291, 22.57], [7.293, 7.046, 24.163], [9.018, 5.426, 19.298], [7.295, 8.29, 22.573], [0.337, 6.397, 18.903], [6.206, 2.219, 14.746], [4.292, 9.189, 16.092], [0.07, 4.589, 15.496], [1.383, 2.299, 16.171], [8.316, 3.818, 16.044], [5.62, 3.984, 17.21], [5.894, 6.694, 15.879], [7.272, 1.319, 19.112], [6.888, 6.538, 15.324], [0.307, 9.347, 18.946], [2.317, 4.59, 13.321], [3.501, 8.347, 16.003], [1.94, 3.997, 15.154], [5.368, 1.324, 17.327], [3.172, 1.681, 18.671], [10.086, 2.846, 16.795], [9.058, 4.221, 14.132], [9.757, 2.288, 14.261], [5.591, 6.875, 20.617], [3.897, 2.918, 17.248], [0.885, 9.858, 12.998], [6.914, 2.465, 16.609], [10.383, 1.008, 12.96]]}, "structure_after_r2SCAN": {"cell_angstrom": [10.5, 10.5, 30.0], "elements": "O O O O O O Si Si Si O O O Si O Si Si Si Si O O O O O Si O O O Si O O Si O O O Si O O O Si O O Si O O O O O Si Si O Si O O O O O Si O O Si O Si O Si Si Si O O Si O O O O Hf Hf O Hf Hf O O Hf O O O Hf O O O O O O O Hf O Hf O O O O O Hf Hf O O O Hf Hf Hf O Hf O Hf O O O Hf O Hf O O O O O Hf O O O O O Hf O O Hf O Hf O O O Hf O O Hf Hf O O O O O O O O O O C O O C Sn O O Sn Sn O O Sn O Sn Sn", "tags": "110011000000110100011000011101011011011011000001000010111000010101010111122221121222212121222121212221222112111121121212212111122212111111112212111111111111111111111111", "positions_angstrom": [[10.071, 5.44, 12.792], [3.578, 5.191, 10.758], [2.245, 6.961, 6.199], [9.739, 0.756, 5.412], [9.745, 1.669, 9.939], [7.722, 10.309, 9.74], [4.377, 3.445, 6.98], [8.325, 4.834, 6.761], [2.793, 5.748, 7.128], [3.972, 4.904, 6.348], [1.731, 2.239, 9.051], [9.006, 8.667, 5.74], [4.21, 10.356, 11.895], [2.78, 10.264, 11.159], [6.05, 4.673, 8.989], [8.504, 0.865, 10.706], [5.438, 9.182, 6.817], [8.047, 7.608, 6.537], [8.058, 1.578, 7.183], [1.067, 2.031, 11.809], [4.174, 7.732, 10.7], [2.16, 9.079, 7.95], [0.265, 2.458, 6.989], [9.608, 6.411, 8.772], [4.755, 3.789, 8.541], [6.734, 4.067, 10.267], [4.051, 6.379, 13.004], [1.481, 9.351, 11.541], [3.973, 8.956, 6.142], [9.035, 3.661, 11.403], [6.451, 1.424, 7.061], [7.328, 1.854, 11.332], [3.516, 2.562, 14.737], [10.213, 9.863, 7.62], [10.028, 4.93, 11.255], [0.671, 4.146, 10.404], [1.187, 9.284, 5.542], [5.677, 6.167, 9.415], [4.775, 2.414, 13.653], [9.506, 5.06, 7.874], [9.434, 6.118, 10.337], [3.639, 4.928, 12.35], [5.422, 9.258, 8.46], [1.712, 4.614, 7.599], [3.032, 2.526, 6.867], [6.487, 8.022, 6.41], [5.645, 2.652, 6.349], [4.146, 6.409, 9.806], [9.346, 2.083, 6.323], [3.34, 6.514, 8.44], [2.411, 8.58, 6.414], [6.914, 4.845, 7.608], [4.272, 9.046, 12.9], [8.411, 7.38, 8.146], [0.609, 9.366, 10.158], [9.087, 0.142, 12.014], [0.657, 2.484, 10.292], [0.404, 7.352, 8.543], [8.251, 6.157, 5.824], [1.647, 2.975, 7.622], [6.047, 0.08, 6.257], [3.615, 7.728, 12.218], [5.942, 1.275, 8.594], [7.447, 3.444, 11.533], [10.173, 9.781, 5.999], [6.115, 10.381, 9.419], [8.738, 3.546, 5.839], [5.382, -0.148, 10.829], [0.667, 8.96, 8.564], [7.176, 4.246, 12.931], [2.008, 7.861, 12.002], [4.338, 1.166, 12.781], [4.963, 1.085, 19.783], [1.713, 3.935, 22.348], [8.71, 3.929, 22.354], [-0.039, -0.206, 22.057], [-0.034, 6.518, 23.45], [6.968, 7.516, 19.668], [6.993, 5.945, 18.165], [6.964, 5.044, 22.07], [8.744, -0.287, 18.491], [6.964, -0.205, 22.064], [5.216, 5.375, 23.881], [-0.054, 2.515, 21.866], [3.462, 1.266, 23.449], [8.713, 6.369, 19.936], [1.711, 0.126, 23.867], [7.949, 6.48, 14.748], [5.21, 2.563, 23.834], [2.172, 3.909, 16.534], [1.721, 7.818, 23.813], [3.48, 7.768, 21.861], [-0.042, 1.267, 23.449], [2.733, 7.753, 15.507], [3.471, 6.52, 23.449], [4.668, 3.743, 12.728], [8.717, 7.816, 23.827], [7.119, 3.337, 18.271], [1.717, 5.379, 23.873], [1.705, 2.565, 23.816], [5.217, 9.18, 22.345], [-0.032, 7.431, 19.717], [8.713, 0.12, 23.874], [3.466, -0.205, 22.055], [5.221, 7.817, 23.824], [6.893, 2.149, 19.855], [5.285, -0.424, 18.32], [5.216, 3.93, 22.357], [1.587, 0.986, 20.143], [3.272, 2.096, 19.88], [1.554, 3.64, 20.094], [5.258, 4.86, 18.514], [5.208, 0.12, 23.872], [8.796, 1.101, 20.026], [1.76, 6.376, 19.925], [6.96, 1.266, 23.456], [5.262, 8.928, 20.138], [8.712, 9.18, 22.347], [10.197, 3.362, 17.962], [8.719, 5.373, 23.878], [3.47, 2.516, 21.868], [1.69, 8.858, 20.224], [3.468, 5.042, 22.064], [1.598, -0.407, 18.608], [6.906, 8.771, 18.064], [5.398, 3.682, 20.231], [8.38, 1.16, 16.579], [8.704, 2.564, 23.832], [6.958, 2.513, 21.871], [1.715, 9.184, 22.341], [8.682, 8.908, 20.13], [-0.037, 5.041, 22.064], [3.497, 7.515, 19.709], [3.4, 9.019, 18.292], [-0.084, 2.231, 19.723], [8.781, 3.678, 20.195], [-0.011, 0.823, 18.111], [3.535, 3.557, 18.568], [1.79, 4.921, 18.435], [3.508, 6.045, 18.165], [-0.04, 7.766, 21.864], [6.969, 6.52, 23.456], [8.702, 4.865, 18.525], [6.97, 7.765, 21.866], [-0.013, 5.91, 18.2], [6.124, 2.178, 14.447], [4.523, 9.199, 15.921], [-0.016, 4.327, 15.23], [0.907, 1.696, 14.937], [8.174, 3.888, 15.937], [5.229, 3.912, 16.666], [5.752, 6.74, 15.485], [6.977, 0.622, 18.6], [6.833, 6.596, 15.112], [-0.016, 8.811, 18.226], [2.2, 4.554, 12.981], [3.628, 8.468, 15.698], [1.724, 3.613, 14.587], [5.218, 1.201, 16.907], [2.799, 1.156, 17.916], [9.844, 2.444, 16.122], [8.849, 4.381, 13.979], [9.174, 2.333, 14.028], [5.233, 6.414, 19.941], [3.713, 2.55, 16.747], [0.913, 9.872, 12.975], [6.736, 2.478, 16.317], [10.438, 1.054, 13.117]]}, "run_times": ["melt and quench of 2 cells with the learned potential PET-MAD, 64 runs (168 atoms): 2,251 to 5,944 s each on 4 vCPUs (AMD EPYC, Intel Xeon).", "r²SCAN relaxation, 119 runs (168 atoms): 182 to 920 s each on 16 vCPUs (AMD EPYC, Intel Xeon).", "HSE06 single point, 4 runs (168 atoms): 528 to 928 s each on 16 vCPUs (AMD EPYC, Intel Xeon)."]}